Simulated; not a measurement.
{"formula": "La5In2Ge2", "space_group": "Cmce", "property": "Bader charges", "method": {"name": "r²SCAN, with Bader's analysis of the density", "program": "our DFT code", "known_error": "In our tests on over 100 crystals, our DFT code's and VASP's mean charges of an element differed by 0.01 e in the median, and by about 0.3 e at most, in perchlorates, where our DFT code's match a calculation with all the electrons."}, "notes": ["Sites are numbered by element in the order of the structure's list, and are given only where an element's atoms differ by 0.05 e or more.", "A Bader charge is not an oxidation state: in a salt it's usually smaller, and in an alloy it also counts how the atoms share the space.", "Our own script averages the atoms' charges, and gives any maximum of the density on a bond between two like atoms of a non-metal or metalloid to those atoms.", "Electrons between the atoms, as in an electride, count as an atom's unless the density has a maximum there."], "caution": "The crystal's structure or ground state is in some doubt; see the notes after the results.", "structure": {"cell": {"a": 16.561, "b": 8.162, "c": 8.283}, "sites": [["La", "4a", 0, 0, 0], ["La", "16g", 0.1282, 0.1849, 0.3227], ["In", "8d", 0.2167, 0, 0], ["Ge", "8f", 0, 0.1176, 0.6219]], "relaxed_in": "r²SCAN", "starting_structure": "a calculated one from the Alexandria database"}, "values": {"mean_charges_e": {"La": 1.24, "In": -1.44, "Ge": -1.66}, "charges_of_unlike_sites_e": {"La1": 1.11, "La2": 1.27}, "mean_basin_volumes_Å3": {"La": 26.4, "In": 41.9, "Ge": 32.0}}, "ground_state": {"method": "r²SCAN", "program": "our DFT code", "energy_above_hull_meV_per_atom": 90, "magnetic_order": "antiferromagnetic", "kind_of_order_is_decided_in_this_method": false}, "notes_on_the_results": {"notes": ["The remaining notes are on the crystal's structure and ground state.", "The magnetic order is undecided, since the lowest states are too close to rank with confidence. DFT often gives a metal weak moments that the real one lacks, so this one's may not be real."]}, "run_times": {"this_property": ["Our DFT code, r²SCAN single point with Bader charges (36 atoms, 96 k-points, spin-polarised): 30 min on 16 vCPUs (Intel Xeon)."]}}